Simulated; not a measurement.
{"material": "amorphous Hf₆₉Al₃₁ oxide", "family": "amorphous high-κ oxides", "design": {"base": "Hf", "second": "Al", "second_percent": 31, "third": null, "third_percent": 0, "fourth": null, "fourth_percent": 0, "nitrogen": 0}, "nominal_atomic_percent": {"Al": 10.9, "Hf": 24.25, "O": 64.85}, "method": "One cell of this glass, which learned potentials quenched from the melt and DFT then relaxed. One cell's values scatter about the glass's. Springs kept the hot anions from pairing. So fast a quench leaves more disorder than a real glass has, and the composition may really crystallise or unmix. VASP then calculated the cells in r²SCAN+rVV10 at one k-point, without spin. A cell counts as relaxed if no force is over 0.15 eV/Å. A learned potential proposes how the ions follow a strain or a field, and directions in which it slides are pinned. That can leave one cell's modulus a fifth too high. The moduli are Voigt's averages, an upper bound. Neighbours are counted within 1.32 times the cation's usual distance to its three nearest anions, and their means are over the cations. The mean bond length averages each kind of bond's median. The formation energy is from the elements' crystals and molecules, whose runs had their own cutoff and k-meshes, with no correction. The electrons' responses are plain r²SCAN's. The spectrum is of independent electrons on a finer mesh, with the empty bands raised by HSE06's shift. Tauc's line is fitted where α is 30,000 to 200,000 per cm, and no gap is given where it ends well below the cells' lowest transitions. The index is at 633 nm, from ε∞ in a finite field, with that spectrum's dispersion.", "check_against_measurements": {"summary": "Against measurements on dense films and bulk glasses of oxides and oxynitrides, this method's mean error, and its root-mean-square error in a change, were: density 1% low and 5% (45 cases); Young's modulus 18% low and 21% (29 cases); index 1% high and 3% (34 cases); dielectric constant κ 3% low and 37% (76 cases); Tauc gap 13% low and 23% (31 cases, and 1 with no value). Over amorphous materials of all sorts, they were 1% high and 2% for 50 bond lengths, and 1% high and 13% for 53 coordination numbers. No formation energy or thermal conductivity was compared.", "properties": {"density": {"bar": "met", "least_change_taken_as_resolved": "12%"}, "Young's modulus": {"bar": "missed, with an error in a change of 21% (23% among films), against a bar of 11% and 64% for predicting no change", "least_change_taken_as_resolved": "26%"}, "refractive index": {"bar": "missed, with an error in a change of 4.1% among films, against a bar of 3.5% and 19% for predicting no change", "least_change_taken_as_resolved": "7%"}, "dielectric constant κ": {"bar": "missed, with an error in a change of 37% (45% among films), against a bar of 15% and 90% for predicting no change", "least_change_taken_as_resolved": "57%"}, "Tauc gap": {"bar": "missed, with an error in a change of 23%, against a bar of 9% and 39% for predicting no change", "least_change_taken_as_resolved": "26%"}, "mean bond length": {"bar": "missed, with an error in a change of 2.7% among films, against a bar of 2% and 22% for predicting no change", "least_change_taken_as_resolved": "4%"}, "mean coordination number": {"bar": "missed, with an error in a change of 13% (15% among films), against a bar of 10% and 69% for predicting no change", "least_change_taken_as_resolved": "17%"}}}, "atoms_in_the_cell": {"Al": 10, "Hf": 24, "O": 63}, "density_g_per_cm3": 8.266, "youngs_modulus_gpa": 171.21, "mean_coordination": 5.971, "mean_bond_length_angstrom": 2.042, "formation_energy_ev_per_atom": -3.631, "static_dielectric_constant": 17.193, "refractive_index": 2.013, "tauc_gap_ev": 5.833, "bulk_modulus_gpa": 153.12, "shear_modulus_gpa": 65.166, "electronic_dielectric_constant": 3.951, "hse06_gap_between_levels_at_gamma_ev": 5.648, "failures": [], "structure_from_the_learned_potential": {"cubic_cell_side_angstrom": 10.39, "positions_angstrom": {"Al": [[4.307, 10.027, 3.223], [4.749, 2.23, 1.794], [0.158, 4.412, 1.929], [2.318, 5.932, 0.889], [3.193, 4.259, 3.109], [9.502, 3.127, 7.545], [3.078, 7.226, 3.678], [4.552, 7.92, 0.913], [0.423, 3.336, 4.835], [3.206, 1.999, 4.489]], "Hf": [[5.438, 5.009, 0.355], [9.782, 0.862, 9.944], [8.971, 5.581, 9.926], [4.184, 0.379, 9.546], [8.837, 0.466, 4.347], [8.997, 5.669, 5.19], [6.845, 2.772, 5.56], [1.758, 1.262, 7.349], [6.482, 9.058, 5.445], [9.274, 8.441, 7.802], [7.43, 7.44, 2.61], [7.22, 10.235, 1.161], [6.99, 0.576, 8.112], [4.324, 3.525, 7.425], [7.739, 3.787, 2.476], [2.5, 3.122, 10.158], [0.744, 8.592, 5.063], [6.391, 6.827, 8.187], [5.594, 5.803, 5.322], [3.552, 8.95, 6.75], [1.185, 5.766, 7.651], [0.099, 8.033, 1.94], [1.675, 8.608, 9.453], [1.035, 0.967, 2.369]], "O": [[4.353, 4.02, 9.428], [9.058, 3.92, 0.944], [5.297, 5.364, 7.311], [4.381, 2.734, 3.448], [9.116, 7.144, 3.775], [0.033, 9.691, 3.373], [1.757, 5.127, 2.342], [0.169, 9.837, 8.526], [0.298, 2.357, 6.435], [3.607, 9.06, 10.358], [8.634, 8.617, 1.444], [3.317, 2.008, 8.596], [3.925, 5.683, 3.991], [7.175, 4.813, 4.281], [8.177, 7.255, 9.052], [2.52, 4.395, 7.362], [0.891, 2.06, 9.136], [5.21, 7.71, 6.516], [0.767, 10.012, 0.767], [1.742, 5.011, 9.918], [7.314, 0.713, 5.867], [7.012, 5.683, 1.737], [3.288, 1.908, 6.198], [2.522, 7.496, 7.942], [2.743, 7.804, 5.313], [2.647, 10.04, 8.327], [9.706, 4.247, 3.545], [7.477, 9.584, 3.598], [3.857, 8.445, 2.646], [8.892, 1.022, 1.4], [1.333, 7.479, 3.426], [10.324, 7.242, 6.435], [5.143, 3.788, 5.514], [5.444, 0.566, 2.213], [8.679, 1.86, 8.457], [5.094, 10.115, 7.764], [7.547, 6.481, 6.322], [6.156, 7.459, 4.161], [7.659, 2.168, 3.764], [8.205, 10.004, 9.597], [1.029, 2.741, 1.402], [4.729, 9.887, 4.965], [5.294, 7.008, 9.796], [7.325, 8.967, 7.367], [8.433, 3.714, 6.25], [3.437, 1.474, 0.733], [0.388, 4.909, 5.811], [6.094, 0.77, 10.016], [9.942, 6.152, 1.286], [6.156, 8.498, 1.368], [0.003, 1.746, 3.919], [2.065, 3.301, 4.171], [9.912, 4.637, 8.398], [0.195, 7.192, 9.023], [1.8, 10.032, 6.007], [9.439, 9.58, 5.84], [3.733, 3.852, 1.405], [1.706, 7.563, 0.787], [7.059, 5.073, 9.427], [2.765, 0.613, 3.402], [6.201, 3.199, 1.338], [3.993, 6.282, 1.278], [6.09, 2.336, 7.462]]}}, "structure_relaxed_by_dft": {"cubic_cell_side_angstrom": 10.377, "positions_angstrom": {"Al": [[4.299, 10.009, 3.216], [4.75, 2.224, 1.793], [0.158, 4.408, 1.919], [2.312, 5.932, 0.888], [3.192, 4.247, 3.108], [9.477, 3.139, 7.527], [3.071, 7.213, 3.667], [4.551, 7.905, 0.907], [0.427, 3.331, 4.831], [3.208, 1.983, 4.488]], "Hf": [[5.435, 4.996, 0.359], [9.771, 0.885, 9.934], [8.952, 5.587, 9.919], [4.186, 0.385, 9.535], [8.829, 0.467, 4.339], [8.981, 5.654, 5.188], [6.816, 2.767, 5.537], [1.736, 1.25, 7.349], [6.48, 9.05, 5.439], [9.265, 8.457, 7.809], [7.426, 7.431, 2.61], [7.221, 10.21, 1.165], [6.981, 0.577, 8.097], [4.314, 3.514, 7.414], [7.737, 3.773, 2.464], [2.499, 3.129, 10.136], [0.734, 8.56, 5.056], [6.379, 6.82, 8.172], [5.583, 5.798, 5.321], [3.545, 8.945, 6.741], [1.185, 5.764, 7.656], [0.103, 8.034, 1.935], [1.676, 8.614, 9.448], [1.027, 0.967, 2.36]], "O": [[4.342, 4.018, 9.413], [9.054, 3.906, 0.924], [5.273, 5.359, 7.306], [4.386, 2.719, 3.451], [9.102, 7.14, 3.783], [0.037, 9.68, 3.369], [1.76, 5.108, 2.331], [0.192, 9.865, 8.5], [0.281, 2.354, 6.425], [3.611, 9.044, 10.34], [8.626, 8.601, 1.436], [3.312, 2.002, 8.587], [3.917, 5.676, 3.985], [7.152, 4.789, 4.269], [8.163, 7.252, 9.041], [2.495, 4.363, 7.371], [0.892, 2.076, 9.127], [5.201, 7.706, 6.51], [0.77, 10.0, 0.754], [1.733, 5.023, 9.897], [7.309, 0.712, 5.859], [7.021, 5.669, 1.725], [3.276, 1.875, 6.195], [2.51, 7.491, 7.932], [2.74, 7.801, 5.295], [2.657, 10.034, 8.322], [9.692, 4.234, 3.54], [7.47, 9.569, 3.579], [3.856, 8.428, 2.638], [8.901, 1.011, 1.429], [1.326, 7.45, 3.42], [10.306, 7.228, 6.444], [5.114, 3.789, 5.506], [5.439, 0.56, 2.208], [8.668, 1.867, 8.442], [5.092, 10.107, 7.743], [7.517, 6.466, 6.308], [6.15, 7.45, 4.16], [7.649, 2.155, 3.752], [8.22, 9.992, 9.578], [1.022, 2.741, 1.399], [4.728, 9.88, 4.951], [5.291, 7.001, 9.79], [7.316, 8.955, 7.36], [8.407, 3.712, 6.232], [3.436, 1.476, 0.734], [0.386, 4.9, 5.806], [6.098, 0.764, 10.001], [9.931, 6.141, 1.3], [6.153, 8.481, 1.366], [0.009, 1.748, 3.918], [2.071, 3.291, 4.173], [9.887, 4.644, 8.384], [0.186, 7.209, 9.027], [1.777, 10.006, 6.013], [9.417, 9.556, 5.836], [3.744, 3.84, 1.409], [1.709, 7.558, 0.79], [7.049, 5.066, 9.405], [2.759, 0.605, 3.395], [6.205, 3.179, 1.323], [3.989, 6.268, 1.275], [6.076, 2.328, 7.439]]}}, "run_times": ["melt and quench on the learned potential PET-MAD-S 1.6 (with VASP's single points, to correct its pressure), 6 runs (97 to 102 atoms): 4,498 to 11,721 s each on 4 vCPUs (AMD EPYC).", "r²SCAN+rVV10 relaxation in VASP, 6 runs (97 to 102 atoms): 195 to 548 s each on 16 vCPUs (AMD EPYC).", "r²SCAN response to a field in VASP, 4 runs (97 to 102 atoms): 680 to 2,172 s each on 16 vCPUs (AMD EPYC, Intel Xeon).", "r²SCAN+rVV10 force constants in VASP, 4 runs (97 to 102 atoms): 450 to 761 s each on 16 vCPUs (AMD EPYC, Intel Xeon).", "r²SCAN+rVV10 elastic constants in VASP, 6 runs (97 to 102 atoms): 684 to 2,254 s each on 16 vCPUs (AMD EPYC, Intel Xeon).", "HSE06 levels in VASP, 4 runs (97 to 102 atoms): 152 to 263 s each on 16 vCPUs (AMD EPYC, Intel Xeon).", "r²SCAN optical spectrum in VASP, 4 runs (97 to 102 atoms): 457 to 1,112 s each on 16 vCPUs (AMD EPYC)."]}